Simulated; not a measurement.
{"title": "Cl* + H* → HCl(g), at neighbouring atoms of two dimers in one row (Si–Cl and Si–H) on otherwise H-covered Si(001)-2×1, with one Sb atom in the nearest like top site that isn't bonded to the site", "sort": "recombinative desorption", "process": "epitaxy on Si from the vapour, or its doping, pretreatment or contamination", "equation": "Cl* + H* → HCl(g)", "surface": "H-covered Si(001)-2×1, with one Sb atom in the nearest like top site that isn't bonded to the site: rows of dimers, eight to a cell. Each dangling bond bears H, except on Sb and at the reacting site. The site is neighbouring atoms of two dimers in one row (Si and Si), of which the first bears Cl and the second H. In the equation, * marks a group on the surface.", "series": [{"series": "recombinative desorption, as a guest atom changes (reaction: Cl* + H* → HCl(g); crystal: Si; face: (001)-2×1; cover of the other sites: H; at neighbouring atoms of two dimers in one row (Si–Cl and Si–H))", "what_changes": "a guest atom", "here": "with one Sb atom in the nearest like top site that isn't bonded to the site"}, {"series": "recombinative desorption, as the reaction changes (crystal: Si; face: (001)-2×1; cover of the other sites: H; site: neighbouring atoms of two dimers in one row; a guest atom: with one Sb atom in the nearest like top site that isn't bonded to the site)", "what_changes": "the reaction", "here": "Cl* + H* → HCl(g), at neighbouring atoms of two dimers in one row (Si–Cl and Si–H)"}, {"series": "recombinative desorption, as the site changes (reaction: Cl* + H* → HCl(g); crystal: Si; face: (001)-2×1; cover of the other sites: H; a guest atom: with one Sb atom in the nearest like top site that isn't bonded to the site)", "what_changes": "the site", "here": "at neighbouring atoms of two dimers in one row (Si–Cl and Si–H)"}, {"series": "recombinative desorption, as the cover of the other sites changes (reaction: Cl* + H* → HCl(g); crystal: Si; face: (001)-2×1; a guest atom: with one Sb atom in the nearest like top site that isn't bonded to the site; at neighbouring atoms of two dimers in one row (Si–Cl and Si–H))", "what_changes": "the cover of the other sites", "here": "H"}], "method": {"slab": "The slab has 7 atomic layers, and was built at the bulk's r²SCAN+rVV10 lattice constants. Its lowest two layers are held, as is the underside's ending of H. The top's reconstruction and cover were chosen, and weren't tested against others. For this record DFT relaxed all but the 64 held atoms of the slab's 159 (Si₁₁₁SbH₄₆Cl), in a periodic cell of 15.37 by 15.37 Å at 90° (2.36 nm²) that is 25 Å high.", "dft": "Plane-wave PAW DFT in our DFT code, with a cutoff of 510 eV (around which the plane waves fade out), the single k-point (0.25, 0.25), Gaussian smearing of 0.02 eV and a dipole correction. Each gas is one molecule in a box, at the same cutoff. Structures were converged on r²SCAN+rVV10's own forces, to 0.03 eV/Å unless a doubt says otherwise, by our optimiser, in which a learned potential only chooses the next point. Each energy is then a single point with a search for lower electronic states, magnetic ones included. The values in HSE06-D3(BJ), rev-vdW-DF2 and RPBE are such single points on r²SCAN+rVV10's structures, and not those methods' own minima or saddles. RPBE has no dispersion term, so can put a state that dispersion binds, as it does a large adsorbed molecule, far too high.", "search": "Paths were searched with the potential PET-MAD (PET-MAD-S 1.6, learned from r²SCAN without spin), with D3(BJ) added. From 1 choice of reacting atoms it relaxed 95 poses with the bonds half made, tried to climb from 1 of them to saddles, and drove the bonds from 10 other starts, and found 9 paths, repeats included. 2 of the lowest paths were then tried in DFT. The record gives one that runs downhill from the gas if there is one, and otherwise the lowest, preferring those without side reactions. Each saddle has a negative curvature in DFT, and was followed down on both sides. A lower path, or another reaction altogether, may exist.", "zero_point_terms": "They are harmonic, from the vibrations of 11 atoms at and around the reacting bonds, with all the others held. Each is for r²SCAN+rVV10's own states, and needn't suit a method whose value is between others."}, "known_errors": ["This sort of step missed our check against measurements. Against 6 measured barriers to the desorption of H₂ from Si, Ge and diamond, and of HCl and HBr from Ge, with zero-point terms added and the lowest of our mechanisms for each, r²SCAN+rVV10 was off by 0.33 eV on average (15% of their mean size), and too high in 4. On the same structures the error was 0.34 eV (15%) in HSE06-D3(BJ), 0.43 eV (19%) in rev-vdW-DF2, 0.49 eV (21%) in RPBE. Of 8 differences over 0.3 eV between those cases, r²SCAN+rVV10 had the right sign in 8, and was off by 0.63 eV (39%) on average. Most of the references rest on desorption peaks with an assumed prefactor, and are uncertain by about 15%. The largest misses, on diamond, are each for one mechanism. ", "In 94 random steps of this kind, a second search with two to four times the tries found a path more than 0.1 eV lower, or one with no barrier, in 6, where barriers averaged 1.0 eV. Six slower ones hadn't ended, and neither search can find a mechanism that wasn't among its routes.", "On our structures, mostly of non-metals, VASP's single points repeated 133 of r²SCAN+rVV10's barriers to 0.008 eV on average (1% of their mean size), and 159 reaction energies to 0.012 eV (1%). A finer k-mesh moved such values by under 0.01 eV on average (under 1%), and by 0.17 eV at most.", "Energies are electronic ones, extrapolated to no smearing, with no zero-point, thermal or entropy terms and no spin–orbit coupling. They hold for this slab and coverage, and the slab's size wasn't varied for this case."], "reacting_bonds": {"site_and_mechanism": "the two groups join and leave", "bonds_to_form": ["Cl159–H158"], "bonds_to_break": ["Si15–H158"], "bonds_free_to_break_or_stay": ["Si11–Cl159"]}, "outcome": "One saddle was found on the path. The path's largest rise is from the surface before the step to the products apart.", "values": [{"quantity": "barrier", "definition": "The energy of the saddle less that of the surface before the step.", "eV": {"r²SCAN+rVV10": 2.99, "HSE06-D3(BJ)": 2.97, "rev-vdW-DF2": 2.76, "RPBE": 2.69}, "agreement": "The slab's 3 methods with dispersion span 0.23 eV, or 8% of r²SCAN+rVV10's value.", "zero_point_term_to_add_eV": {"r²SCAN+rVV10": -0.08}}, {"quantity": "reverse barrier", "definition": "The energy of the saddle less that of the path's end.", "eV": {"r²SCAN+rVV10": 0.0, "HSE06-D3(BJ)": 0.04, "rev-vdW-DF2": -0.17, "RPBE": -0.18}, "agreement": "The slab's 3 methods with dispersion disagree on the sign, and span 0.21 eV.", "zero_point_term_to_add_eV": {"r²SCAN+rVV10": -0.03}}, {"quantity": "largest rise", "definition": "Each method's own largest rise from one state to a later one, between the reactants and the products, among the states that it calculated. In r²SCAN+rVV10 it's from the surface before the step to the products apart.", "eV": {"r²SCAN+rVV10": 3.17, "HSE06-D3(BJ)": 3.16, "rev-vdW-DF2": 3.1, "RPBE": 2.88}, "agreement": "The slab's 3 methods with dispersion span 0.07 eV, or 2% of r²SCAN+rVV10's value.", "zero_point_term_to_add_eV": {"r²SCAN+rVV10": -0.08}}, {"quantity": "reaction energy", "definition": "The energy of the products apart less that of the surface before the step. It's negative where the step releases energy. The surface after is the lowest of 2 relaxed forms.", "eV": {"r²SCAN+rVV10": 3.17, "HSE06-D3(BJ)": 3.16, "rev-vdW-DF2": 3.1, "RPBE": 2.75}, "agreement": "The slab's 3 methods with dispersion agree on the sign, and span 0.07 eV, or 2% of r²SCAN+rVV10's value. RPBE, without dispersion, has the same sign as r²SCAN+rVV10.", "zero_point_term_to_add_eV": {"r²SCAN+rVV10": -0.08}}, {"quantity": "reaction energy before anything leaves", "definition": "The energy of the path's end less that of the surface before the step.", "eV": {"r²SCAN+rVV10": 2.99, "HSE06-D3(BJ)": 2.93, "rev-vdW-DF2": 2.92, "RPBE": 2.88}, "agreement": "The slab's 3 methods with dispersion agree on the sign, and span 0.07 eV, or 2% of r²SCAN+rVV10's value. RPBE, without dispersion, has the same sign as r²SCAN+rVV10.", "zero_point_term_to_add_eV": {"r²SCAN+rVV10": -0.05}}, {"quantity": "desorption energy of what leaves", "definition": "The energy of the products apart less that of the path's end. It includes the surface's relaxation afterwards, and no barrier to it was searched for.", "eV": {"r²SCAN+rVV10": 0.18, "HSE06-D3(BJ)": 0.23, "rev-vdW-DF2": 0.18, "RPBE": -0.13}, "agreement": "The slab's 3 methods with dispersion agree on the sign, and span 0.05 eV, or 28% of r²SCAN+rVV10's value. RPBE, without dispersion, has the opposite sign to r²SCAN+rVV10.", "zero_point_term_to_add_eV": {"r²SCAN+rVV10": -0.03}}], "rate_constants": {"about": "log₁₀ of rates in s⁻¹ over one saddle at one site, by harmonic transition-state theory. Each takes its method's energies, and r²SCAN+rVV10's quantum vibrations of the atoms that the zero-point terms cover, with those under 50 cm⁻¹ raised to that. The spread is that of the methods with dispersion. It isn't the whole error, since tunnelling, other paths, anharmonic motion and the other atoms' entropy are left out. None is given where a barrier is too low for the theory, or from a molecule that the method binds by under 3kT. They haven't been checked against measurements, and aren't rates of growth or etching.", "tables": [{"of": "From the surface before the step over the saddle. The products lie above this saddle, so the whole step can be far slower.", "rates": [{"celsius": 400, "log10_per_second": {"r²SCAN+rVV10": -8.1, "HSE06-D3(BJ)": -7.9, "rev-vdW-DF2": -6.4, "RPBE": -5.9}, "spread_in_decades": 1.7}, {"celsius": 600, "log10_per_second": {"r²SCAN+rVV10": -3.0, "HSE06-D3(BJ)": -2.9, "rev-vdW-DF2": -1.7, "RPBE": -1.3}, "spread_in_decades": 1.3}, {"celsius": 800, "log10_per_second": {"r²SCAN+rVV10": 0.2, "HSE06-D3(BJ)": 0.3, "rev-vdW-DF2": 1.3, "RPBE": 1.6}, "spread_in_decades": 1.1}, {"celsius": 1000, "log10_per_second": {"r²SCAN+rVV10": 2.4, "HSE06-D3(BJ)": 2.5, "rev-vdW-DF2": 3.3, "RPBE": 3.5}, "spread_in_decades": 0.9}]}]}, "notes": ["Where two minima follow each other on the path, the saddle between them wasn't located. They can differ in conformation or in bonding."], "states": {"about": "All of these are r²SCAN+rVV10's, unless a key names another method. An atom's number is its place in the cell, and a bonded neighbour is any atom within about 1.3 times the sum of the covalent radii, which at a saddle can be a mere contact. Energies count from the surface before the step, with any arriving gas far away. An imaginary wavenumber is from DFT's curvature along a direction that the optimiser's model gave, so its size is a lower limit. Stiff vibrations are the harmonic ones above 1300 cm⁻¹, of the atoms around the reacting bonds alone. Bader's charges are left out where their basins were doubtful, and on a slab with covalent bonds between like atoms, where their signs can mislead. Löwdin's are on another scale, and are too positive by the electrons that their orbitals miss, as their mean shows. Atoms' moments are Hirshfeld's. A slab's gap and edges are those of the whole thin slab at its k-points, surface states and underside included, so they aren't the material's own. Those points omit Γ, so they can overstate even the slab's gap, and serve only to compare states. Where a molecule has no bound empty level, its LUMO is a state of its box. The dipole is the whole cell's, and is positive where its positive end is on top.", "in_order": [{"state": "the surface before the step", "is": "a minimum", "energy_eV": 0.0, "lengths_Å": {"Cl159–H158": 3.87, "Si15–H158": 1.49, "Si11–Cl159": 2.09}, "stiff_vibrations_per_cm": [2160, 2163, 2168], "bonded_neighbours_Å": {"Si11": "Cl159 2.09, Si27 2.34, Si23 2.35, Si12 2.41", "Si15": "H158 1.49, Si27 2.35, Si31 2.35, Si16 2.41", "H158": "Si15 1.49", "Cl159": "Si11 2.09"}, "loewdin_charges_e": {"Si11": 0.37, "Si15": 0.15, "H158": -0.04, "Cl159": -0.25, "mean of all atoms": 0.04}, "gap_eV": {"r²SCAN+rVV10": 1.97, "HSE06-D3(BJ)": 2.43}, "band_edges_from_the_vacuum_eV": {"r²SCAN+rVV10": {"highest_filled": -5.49, "lowest_empty": -3.51}, "HSE06-D3(BJ)": {"highest_filled": -5.74, "lowest_empty": -3.31}}, "dipole_e_Å": 0.05}, {"state": "the path's start", "is": "a minimum", "energy_eV": 0.0, "lengths_Å": {"Cl159–H158": 3.87, "Si15–H158": 1.49, "Si11–Cl159": 2.09}}, {"state": "the saddle", "is": "a saddle", "energy_eV": 2.99, "lengths_Å": {"Cl159–H158": 1.34, "Si15–H158": 2.22, "Si11–Cl159": 3.38}, "angles_deg": {"Si15–H158–Cl159": 163, "Si11–Cl159–H158": 77}, "imaginary_wavenumber_per_cm": 124, "stiff_vibrations_per_cm": [1926, 2158, 2169], "bonded_neighbours_Å": {"Si11": "Si27 2.30, Si23 2.33, Si12 2.39", "Si15": "Si27 2.34, Si31 2.35, Si16 2.41", "H158": "Cl159 1.34", "Cl159": "H158 1.34"}, "loewdin_charges_e": {"Si11": 0.12, "Si15": -0.08, "H158": 0.2, "Cl159": -0.22, "mean of all atoms": 0.04}, "moments_muB": {"cell": 0.0, "Si11": -0.35, "Si15": 0.28}, "gap_eV": {"r²SCAN+rVV10": 0.53, "HSE06-D3(BJ)": 0.74}, "dipole_e_Å": -0.07}, {"state": "intermediate 1", "is": "a minimum", "energy_eV": 2.95, "lengths_Å": {"Cl159–H158": 1.32, "Si15–H158": 2.31, "Si11–Cl159": 3.78}}, {"state": "the path's end", "is": "a minimum", "energy_eV": 2.99, "lengths_Å": {"Cl159–H158": 1.29, "Si15–H158": 6.21, "Si11–Cl159": 3.82}, "stiff_vibrations_per_cm": [2158, 2160, 2737], "bonded_neighbours_Å": {"Si11": "Si27 2.33, Si23 2.33, Si12 2.40", "Si15": "Si27 2.33, Si31 2.33, Si16 2.40", "H158": "Cl159 1.29", "Cl159": "H158 1.29"}, "loewdin_charges_e": {"Si11": 0.03, "Si15": 0.03, "H158": 0.25, "Cl159": -0.18, "mean of all atoms": 0.04}, "moments_muB": {"cell": 0.0, "Si15": 0.57, "Si11": -0.55}, "gap_eV": {"r²SCAN+rVV10": 1.17, "HSE06-D3(BJ)": 1.48}, "dipole_e_Å": 0.08}, {"state": "the surface after the step", "is": "a minimum", "stiff_vibrations_per_cm": [2157, 2160], "bonded_neighbours_Å": {"Si11": "Si27 2.33, Si23 2.33, Si12 2.40", "Si15": "Si27 2.33, Si31 2.33, Si16 2.40"}, "loewdin_charges_e": {"Si11": 0.02, "Si15": 0.03, "mean of all atoms": 0.04}, "moments_muB": {"cell": 0.0, "Si15": 0.57, "Si11": -0.57}, "gap_eV": {"r²SCAN+rVV10": 1.23, "HSE06-D3(BJ)": 1.54}, "band_edges_from_the_vacuum_eV": {"r²SCAN+rVV10": {"highest_filled": -5.14, "lowest_empty": -3.92}, "HSE06-D3(BJ)": {"highest_filled": -5.31, "lowest_empty": -3.77}}, "dipole_e_Å": 0.16}, {"state": "the leaving gas", "is": "a molecule of HCl", "lengths_Å": {"Cl159–H158": 1.28}, "stiff_vibrations_per_cm": [2971], "bonded_neighbours_Å": {"H158": "Cl159 1.28", "Cl159": "H158 1.28"}, "loewdin_charges_e": {"H158": 0.28, "Cl159": -0.19, "mean of all atoms": 0.05}, "homo_lumo_gap_eV": {"r²SCAN+rVV10": 7.77, "HSE06-D3(BJ)": 8.29}}]}, "structures": {"about": "Positions in Å of the reacting groups and the atoms that hold them, with the vacuum along +z. The slab is periodic in its plane, so two bonded atoms may be printed a cell apart. The minima and saddles are r²SCAN+rVV10's.", "the path's start": "Si11 8.40 7.70 14.94; Si12 10.81 7.69 14.98; Si15 8.40 11.53 14.99; Si16 10.81 11.53 14.99; Si23 7.80 5.77 13.75; Si27 7.79 9.63 13.75; Si31 7.80 13.44 13.76; H158 7.86 11.52 16.38; Cl159 7.63 7.69 16.88", "the saddle": "Si11 8.45 7.74 14.76; Si12 10.83 7.70 14.97; Si15 8.39 11.54 15.04; Si16 10.80 11.54 14.99; Si23 7.78 5.76 13.74; Si27 7.75 9.69 13.76; Si31 7.80 13.43 13.77; H158 7.92 10.31 16.82; Cl159 7.84 9.29 17.70", "the path's end": "Si11 8.42 7.69 14.92; Si12 10.82 7.69 14.98; Si15 8.42 11.54 14.94; Si16 10.82 11.53 14.99; Si23 7.80 5.77 13.76; Si27 7.76 9.62 13.79; Si31 7.79 13.45 13.75; H158 4.90 6.84 16.96; Cl159 5.90 6.10 17.31"}, "run_times": ["relaxations with the learned potential PET-MAD and D3(BJ) (159 atoms): 50 s on 8 vCPUs (AMD EPYC).", "search for the step's paths with the learned potential PET-MAD and D3(BJ) (159 atoms): 1,072 s on 16 vCPUs (Intel Xeon).", "r²SCAN+rVV10 relaxation in our DFT code, with the learned potential PET-MAD choosing the steps, 4 runs (157 to 159 atoms): 65 to 389 s each on 16 vCPUs (AMD EPYC, Intel Xeon).", "r²SCAN+rVV10 single point in our DFT code, with a search for lower electronic states, 9 runs (157 to 159 atoms): 108 to 522 s each on 16 vCPUs (AMD EPYC).", "r²SCAN+rVV10 search for saddles and their ends in our DFT code, with the learned potential PET-MAD choosing the steps (159 atoms): 11,607 s on 16 vCPUs (AMD EPYC).", "r²SCAN+rVV10 relaxation of a molecule in our DFT code, with the learned potential PET-MAD choosing the steps (2 atoms): 18 s on 8 vCPUs (AMD EPYC).", "r²SCAN+rVV10 single point of a molecule in our DFT code, with a search for lower electronic states (2 atoms): 24 s on 8 vCPUs (AMD EPYC).", "rev-vdW-DF2 single point of a molecule in our DFT code, with a search for lower electronic states (2 atoms): 23 s on 8 vCPUs (AMD EPYC).", "RPBE single point of a molecule in our DFT code, with a search for lower electronic states (2 atoms): 13 s on 8 vCPUs (AMD EPYC).", "HSE06-D3(BJ) single point of a molecule in our DFT code, with a search for lower electronic states (2 atoms): 22 s on 8 vCPUs (AMD EPYC).", "rev-vdW-DF2 single point in our DFT code, with a search for lower electronic states (159 atoms): 90 s on 16 vCPUs (AMD EPYC).", "RPBE single point in our DFT code, with a search for lower electronic states (159 atoms): 110 s on 16 vCPUs (AMD EPYC).", "HSE06-D3(BJ) single point in our DFT code, with a search for lower electronic states (159 atoms): 26 s on one H200.", "rev-vdW-DF2 single points on 3 structures in our DFT code, with a search for lower electronic states (159 atoms): 689 s on 16 vCPUs (AMD EPYC).", "RPBE single points on 3 structures in our DFT code, with a search for lower electronic states (159 atoms): 651 s on 16 vCPUs (AMD EPYC).", "HSE06-D3(BJ) single points on 3 structures in our DFT code, with a search for lower electronic states (159 atoms): 77 s on one H200.", "r²SCAN+rVV10 force constants by finite differences in our DFT code, 4 runs (157 to 159 atoms): 1,387 to 4,271 s each on 16 vCPUs (AMD EPYC, Intel Xeon).", "r²SCAN+rVV10 force constants by finite differences in our DFT code (2 atoms): 54 s on 8 vCPUs (AMD EPYC)."]}